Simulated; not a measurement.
{"formula": "Na3BeAlSi2O8", "space_group": "P2_12_12", "property": "band gap", "method": {"name": "HSE06, without phonons or spin–orbit coupling, but for the values that name the coupling", "program": "dft"}, "structure": {"cell": {"a": 6.843, "b": 7.173, "c": 7.282}, "sites": [["Na", "2a", 0, 0, 0.0332], ["Na", "4c", 0.2488, 0.213, 0.6765], ["Be", "2a", 0, 0, 0.4319], ["Al", "2b", 0, 0.5, 0.9648], ["Si", "4c", 0.2359, 0.8025, 0.7402], ["O", "4c", 0.0438, 0.6975, 0.8291], ["O", "4c", 0.0822, 0.1638, 0.2928], ["O", "4c", 0.174, 0.914, 0.5573], ["O", "4c", 0.2036, 0.4607, 0.1048]], "relaxed_in": "r²SCAN", "starting_structure": "a calculated one from the Materials Project"}, "values": {"band_gap_eV": 6.22, "gap_type": "direct", "valence_top_at": "Γ", "conduction_bottom_at": "Γ", "least_direct_gap_eV": 6.22, "band_gap_with_spin_orbit_eV": 6.22}, "ground_state": {"method": "r²SCAN", "program": "dft", "energy_above_hull_meV_per_atom": 0, "band_gap_eV": 5.08, "magnetic_order": "none"}, "notes_on_the_results": {"notes": ["Spin–orbit coupling doesn't change the gap in r²SCAN on this structure, and so is taken not to change HSE06's."], "on_the_method": {"known_error": "In our tests on 19 crystals other than halides to which it gave over 6 eV, HSE06 missed the measured gap, mostly an edge of absorption, by 0.65 eV on average, and was usually too narrow."}}, "run_times": {"this_property": ["HSE06 single point with band energies (30 atoms, 3×3×3 k-mesh, bands at 8 k-points): 51 s on 16 vCPUs (AMD EPYC).", "r²SCAN+SOC single point with band energies (30 atoms, 36 k-points, with a search for the band edges over many further k-points): 1.9 min on 16 vCPUs (AMD EPYC).", "Together these used 45 vCPU-minutes.", "Of these, the runs added for a study of the band edges with spin–orbit coupling (methods run: r²SCAN+SOC) used 31 vCPU-minutes.", "A calculation may also rest on runs that weren't added for it."]}}